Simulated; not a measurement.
{"formula": "Y2ScInN", "space_group": "P4/mmm", "property": "Bader charges", "method": {"name": "r²SCAN, with Bader's analysis of the density", "program": "our DFT code", "known_error": "In our tests on over 100 crystals, our DFT code's and VASP's mean charges of an element differed by 0.01 e in the median, and by about 0.3 e at most, in perchlorates, where our DFT code's match a calculation with all the electrons."}, "notes": ["A Bader charge is not an oxidation state: in a salt it's usually smaller, and in an alloy it also counts how the atoms share the space.", "Our own script averages the atoms' charges, and gives any maximum of the density on a bond between two like atoms of a non-metal or metalloid to those atoms.", "Electrons between the atoms, as in an electride, count as an atom's unless the density has a maximum there."], "values": {"mean_charges_e": {"Y": 1.52, "Sc": 1.42, "In": -2.38, "N": -2.1}, "mean_basin_volumes_Å3": {"Y": 16.6, "Sc": 13.2, "In": 41.6, "N": 15.8}}, "structure": {"cell": {"a": 4.802, "c": 4.503}, "sites": [["Y", "2e", 0, 0.5, 0.5], ["Sc", "1a", 0, 0, 0], ["In", "1c", 0.5, 0.5, 0], ["N", "1b", 0, 0, 0.5]], "relaxed_in": "r²SCAN", "starting_structure": "a calculated one from the Alexandria database"}, "ground_state": {"method": "r²SCAN", "program": "our DFT code", "energy_above_hull_meV_per_atom": 23, "magnetic_order": "none"}, "run_times": {"this_property": ["Our DFT code, r²SCAN single point with Bader charges (5 atoms, 800 k-points): 10 s on 4 vCPUs (AMD EPYC)."]}}